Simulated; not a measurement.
{"formula": "SnGeSe2", "space_group": "Pmc2_1", "property": "lattice thermal conductivity", "of": {"temperature_K": 600}, "method": {"name": "the phonons' Boltzmann equation with three-phonon, four-phonon and isotope scattering, and wave-like tunnelling between branches, on forces from r²SCAN+rVV10", "program": "The DFT code, phono3py 4.13 and FourPhonon 1.3, with our own scripts for the force constants", "known_error": "In our test of r²SCAN+rVV10 near 300 K on 14 crystals of layers or chains, and none of molecules, it was typically a factor of 1.4 from the measured value, and mostly too high."}, "notes": ["Sn and Ge are ordered here on sites with like surroundings, over which a real sample may mix them at random. The conductivity is the ordered model's. Scattering by disorder is left out, so the disordered alloy's may be several times lower, above all where it mixes unlike masses.", "The conductivity is a mean over directions, for the perfect lattice as it is at 0 K, whether or not that survives to this temperature.", "The force constants were fitted to the forces in 178 randomly displaced supercells, with Born charges found by perturbation theory with r²SCAN.", "Across weak bonds the value is the least sure: in three layered crystals, other random supercells moved it by 11 to 24%, and the ratio of the best direction to the worst by up to 37%.", "The strongest bonds set the cubic forces' share, which says little of a loosely held atom.", "The carriers' medians are weighted by the heat that each mode carries, and that of the free path needn't be the product of the other two. These medians follow whichever modes still carry the heat, so more scattering can raise them.", "The carriers' speed along a direction is only its part that way, and the figures that name no direction are of the mean.", "Branches are counted from the lowest at each wavevector.", "The phonons' mesh has 1,275 wavevectors, and a listed mode's share of the heat is that of all its equivalent wavevectors together. The modes nearest Γ also stand for the longer waves that the mesh misses, so their shares, and those of the lowest frequencies, depend on the mesh. The four-phonon rates are sampled at random, so the lifetime and share of a mode that is scattered mostly that way can be far off.", "Tunnelling between branches is in the conductivity, and is left out of the shares of the heat and of the medians.", "An element's sites are numbered in the order in which the structure lists them.", "Wavevectors q are in the reciprocal axes of the conventional cell.", "The values leave out spin–orbit coupling."], "caution": "Some of these results are doubtful; see the notes after them.", "structure": {"cell": {"a": 3.951, "b": 4.58, "c": 11.187}, "sites": [["Sn", "2a", 0, 0.1354, 0], ["Ge", "2b", 0.5, 0.3762, 0.2366], ["Se", "2a", 0, 0.261, 0.7542], ["Se", "2b", 0.5, 0.2692, 0.4585]], "relaxed_in": "r²SCAN+rVV10", "starting_structure": "a calculated one from the Materials Project"}, "values": {"conductivity_W_per_m_K": 0.95, "conductivity_by_axis_W_per_m_K": {"a": 1.6, "b": 0.74, "c": 0.53}, "isotopically_pure_conductivity_W_per_m_K": 0.96, "conductivity_in_100_nm_grains_W_per_m_K": 0.84, "conductivity_by_axis_within_one_100_nm_grain_W_per_m_K": {"a": 1.4, "b": 0.64, "c": 0.44}, "frequency_below_which_heat_is_carried_in_100_nm_grains_cm-1": {"50%": 45, "90%": 102}, "percent_of_heat_by_the_lowest_three_branches_in_100_nm_grains": 48, "lattice_thermal_diffusivity_mm2_per_s": 0.59, "isochoric_heat_capacity_MJ_per_m3_K": 1.62, "heat_carriers": {"median_free_path_nm": 6.5, "median_speed_km_per_s": 1.5, "median_lifetime_ps": 4.2, "percent_of_heat_capacity_that_carries_half_the_heat": 2.1}, "heat_carriers_along_the_best_direction": {"median_speed_km_per_s": 1.3, "median_lifetime_ps": 3.5, "percent_of_heat_capacity_that_carries_half_the_heat": 2.5}, "heat_carriers_along_the_worst_direction": {"median_speed_km_per_s": 1.3, "median_lifetime_ps": 9.0, "percent_of_heat_capacity_that_carries_half_the_heat": 0.25}, "frequency_below_which_heat_is_carried_cm-1": {"50%": 39, "90%": 97}, "percent_of_heat_by_frequency_cm-1": {"0 to 20": 21, "20 to 40": 30, "40 to 60": 19, "60 to 80": 13, "80 to 100": 8, "100 to 120": 1, "120 to 140": 0, "140 to 160": 2, "160 to 180": 3, "over 180": 3}, "percent_of_heat_by_branch": {"1": 18, "2": 18, "3": 17, "4": 6, "5": 8, "6": 5, "7 to 24": 26}, "modes_that_carry_the_most_heat": [{"branch": 3, "at": "q = (1/17, 0, 0)", "equivalent_wavevectors": 2, "frequency_cm-1": 18, "speed_km_per_s": 3.6, "lifetime_ps": 25, "percent_of_heat": 2.1}, {"branch": 3, "at": "q = (1/17, 1/15, 1/5)", "equivalent_wavevectors": 8, "frequency_cm-1": 30, "speed_km_per_s": 3.1, "lifetime_ps": 8.5, "percent_of_heat": 1.8}, {"branch": 3, "at": "q = (1/17, 1/15, 0)", "equivalent_wavevectors": 4, "frequency_cm-1": 26, "speed_km_per_s": 3.7, "lifetime_ps": 10, "percent_of_heat": 1.6}, {"branch": 3, "at": "q = (0, 1/15, 0)", "equivalent_wavevectors": 2, "frequency_cm-1": 12, "speed_km_per_s": 2.5, "lifetime_ps": 39, "percent_of_heat": 1.5}, {"branch": 3, "at": "q = (1/17, 0, 1/5)", "equivalent_wavevectors": 4, "frequency_cm-1": 24, "speed_km_per_s": 2.9, "lifetime_ps": 13, "percent_of_heat": 1.5}, {"branch": 2, "at": "q = (1/17, 0, 0)", "equivalent_wavevectors": 2, "frequency_cm-1": 13, "speed_km_per_s": 2.6, "lifetime_ps": 32, "percent_of_heat": 1.4}, {"branch": 3, "at": "q = (0, 0, 1/5)", "equivalent_wavevectors": 2, "frequency_cm-1": 19, "speed_km_per_s": 3.0, "lifetime_ps": 18, "percent_of_heat": 1.3}, {"branch": 3, "at": "q = (0, 1/15, 1/5)", "equivalent_wavevectors": 4, "frequency_cm-1": 23, "speed_km_per_s": 2.8, "lifetime_ps": 13, "percent_of_heat": 1.3}], "heat_capacity_weighted_anharmonic_linewidth_percent_of_frequency": 4.4, "that_linewidth_without_four_phonon_scattering_percent": 2.9, "cubic_forces_at_classical_thermal_displacements_percent_of_harmonic": 30, "four_phonon_percent_of_heat_carrying_phonons_scattering": 22, "tunnelling_percent_of_conductivity": 12}, "ground_state": {"method": "r²SCAN+rVV10", "program": "dft", "energy_above_hull_meV_per_atom": 21, "magnetic_order": "none"}, "notes_on_the_results": {"notes": ["The conductivity would be 29% higher without four-phonon scattering, and 2% lower in the relaxation-time approximation.", "Our own correction for the longest sound waves, which phono3py's mesh samples poorly, gives 8% of the conductivity.", "The grains' walls are taken to scatter every phonon. The conductivity in grains includes 0.12 W/(m K) of tunnelling, which was calculated again with the walls' scattering added to the modes' widths. The values by axis within one grain include tunnelling.", "Tunnelling isn't calculated again for the mean values without four-phonon scattering and with one isotope of each element, but is held at 0.11 W/(m K).", "By the fitted force constants, the lowest optical mode at Γ is 35 cm⁻¹, moving the atoms mostly along a, with 44% of its kinetic energy on Sn, 39% on Se (23% on Se2 and 16% on Se1) and 16% on Ge; and the lowest mode of the waves that double the cell, at q = (0, 0, 1/2), is 25 cm⁻¹, moving the atoms mostly along a, with 43% of its kinetic energy on Se (23% on Se2 and 20% on Se1), 38% on Sn and 19% on Ge. Under 40 cm⁻¹ the fit can be off by tens of cm⁻¹, and can hide a weak instability. A mode can be low because its atoms are heavy, so these shares needn't show which atom is held most loosely.", "At 600 K its phonons are strongly damped. Heat then also shifts their frequencies, which is left out, and can change the value by a third or more.", "A separate calculation of its harmonic spectrum, by frozen waves, found no imaginary mode at its own wavevectors.", "The remaining notes are on the crystal's structure and ground state.", "At its size, the gap in r²SCAN+rVV10 is typically 20 to 40% too narrow, by our tests, and can be under half the real one."]}, "run_times": {"this_property": ["Drawing of randomly displaced supercells: 1 s on 4 vCPUs (AMD EPYC).", "r²SCAN+rVV10 single point, 182 runs: from 14 s (24 atoms, 12 k-points) to 5.9 min (40 atoms, 18 k-points) on 4 vCPUs, summing to 3.6 h.", "r²SCAN DFPT permittivity and Born charges with their ground state (8 atoms, 120 k-points, 360-point k-mesh for the density and further k-points of its own for the field's response): 7.8 min on 4 vCPUs (Intel Xeon 6975P-C).", "phono3py and FourPhonon, phonon Boltzmann transport with three-phonon scattering and randomly sampled four-phonon processes, after a fit of force constants to given forces (8 atoms, 1,275 three-phonon q-points): 4.8 min on 16 vCPUs (AMD EPYC).", "Together these used 16 vCPU-hours."]}}